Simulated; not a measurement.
{"formula": "HfNbMn", "space_group": "I4mm", "property": "plasma frequency and Fermi velocity", "method": {"name": "r²SCAN", "program": "The DFT code and BoltzTraP2 26.3.1", "known_error": "In our tests on 28 metals, its plasma frequencies missed the measured ones by 13% in the median and were mostly too high, most of all in the magnets Fe and FeSn, at 1.7 and 2.6 times the measured."}, "notes": ["BoltzTraP2 interpolated the bands from 330 irreducible k-points. The sums over the Fermi surface are at 300 K, without spin–orbit coupling. The plasma frequency is Drude's, unscreened. All electrons are taken to have one mean free path λ, which isn't calculated. Correlations that make electrons heavier are left out."], "structure": {"cell": {"a": 3.135, "c": 10.085}, "sites": [["Hf", "2a", 0, 0, 0], ["Nb", "2a", 0, 0, 0.3021], ["Mn", "2a", 0, 0, 0.6631]], "relaxed_in": "r²SCAN", "starting_structure": "a calculated one from the Alexandria database"}, "values": {"plasma_frequency_eV": 4.96, "rms_fermi_velocity_1e5_m_per_s": 4.23, "resistivity_times_mean_free_path_1e-16_ohm_m2": 9.18, "lowest_plasma_frequency_eV": 3.81, "highest_plasma_frequency_eV": 5.45, "resistivity_times_mean_free_path_along_best_axis_1e-16_ohm_m2": 7.53, "resistivity_times_mean_free_path_along_worst_axis_1e-16_ohm_m2": 16.3}, "ground_state": {"method": "r²SCAN", "program": "dft", "energy_above_hull_meV_per_atom": 140, "magnetic_order": "none"}, "notes_on_the_results": {"notes": ["The plasma frequency is 5.45 eV in the ab plane and 3.81 along c, with a root mean square of 4.96. On their own k-mesh, these sums have 0.87 states per eV and atom at the Fermi level.", "The resistivity times λ is 7.53 × 10⁻¹⁶ Ω m² in the ab plane and 16.3 along c, with a harmonic mean of 9.18."]}, "run_times": {"this_property": ["r²SCAN single point with band energies, 3 runs (3 atoms, 972 k-points): from 12 s (bands at 161 k-points) to 17 s (bands at 320 k-points) on 4 vCPUs (Intel Xeon), summing to 45 s.", "BoltzTraP2, band interpolation and Boltzmann transport, 2 runs (3 atoms, 3 bands): 8 s (161 irreducible k-points) and 8 s (330 irreducible k-points) on 4 vCPUs (AMD EPYC).", "Together these used 4.1 vCPU-minutes."]}}